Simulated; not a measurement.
{"formula": "BaSrPdAl", "space_group": "R3m", "property": "one free layer's structure and bands, and the energy to peel it off the crystal", "method": {"name": "r²SCAN+rVV10", "program": "dft", "known_error": "Layers with moments or a Hubbard U are all but untested against measurement, and in our tests of r²SCAN+rVV10 on others its exfoliation energies lay within the wide scatter of measurements for three crystals and 35% under the one measurement for a fourth, and of gapless layers only graphene has been compared, whose work function it put 0.3 eV too low."}, "notes": ["Energies are for each Å² that the layer has in the crystal.", "The layer is polar, so its work functions are for its lower face and then its upper one, by the heights in its structure.", "The layer's values leave out spin–orbit coupling.", "The free layer keeps the order of spins that it has within the crystal, and no other was tried.", "r²SCAN can give a metal moments that the real one lacks, so the layer's may be false, and so may the bands that it has with them.", "The layer was relaxed with about 14 Å of vacuum between its images, keeping its symmetry, and wasn't tested for distortions or unstable vibrations. Its cell is converged to about 0.3% by its stress, with any steps made between relaxations in fixed cells.", "The space group and the ground state are the bulk crystal's, as are the sizes of the errors in the later notes, though their warnings about the method hold for the layer too."], "caution": "Some of these results are doubtful; see the notes after them.", "structure": {"free_layer": {"layer_group_in_its_standard_setting": "p3m1", "cell": {"a": 4.498, "b": 4.498, "gamma": 120.0}, "columns": ["element", "x", "y", "height_Å"], "atoms": [["Ba", 0.0, 0.0, -2.086], ["Sr", 0.0, 0.0, 2.086], ["Pd", 0.6667, 0.3333, 0.121], ["Al", 0.3333, 0.6667, 0.096]], "relaxed_in": "r²SCAN+rVV10"}, "bulk_crystal": {"cell": {"a": 4.41, "c": 25.624}, "sites": [["Ba", "3a", 0, 0, 0], ["Sr", "3a", 0, 0, 0.1744], ["Pd", "3a", 0, 0, 0.7581], ["Al", "3a", 0, 0, 0.4239]], "relaxed_in": "r²SCAN+rVV10", "starting_structure": "a calculated one from the Alexandria database"}}, "values": {"exfoliation_energy_meV_per_Å2": 37.2, "exfoliation_energy_meV_per_atom": 157, "layer_band_gap_eV": 0.0, "layer_states_at_fermi_level_per_eV_per_atom": 0.78, "layer_work_function_eV": [2.72, 2.69], "layer_step_in_vacuum_level_eV": 0.03, "layer_magnetic_order": "ferromagnetic", "layer_net_moment_μB_per_formula_unit": 0.06, "layer_thickness_between_outermost_nuclei_Å": 4.17, "layer_strain_when_freed_percent": 2.0, "layer_spacing_in_the_crystal_Å": 8.54, "shortest_contact_between_layers_Å": 4.8}, "ground_state": {"method": "r²SCAN+rVV10", "program": "dft", "energy_above_hull_meV_per_atom": 52, "magnetic_order": "ferromagnetic", "kind_of_order_is_decided_in_this_method": false}, "notes_on_the_results": {"notes": ["Those differ slightly, which adds to the error of any difference between the runs, and can by itself fail a check.", "The shortest contact between the crystal's layers is Ba–Sr, which may be partly a chemical bond, unlike those in the van der Waals crystals of our tests.", "The remaining notes are on the crystal's structure and ground state.", "The magnetic order is undecided, since no order with opposed spins was tried. DFT often gives a metal weak moments that the real one lacks, so this one's may not be real."]}, "run_times": {"this_property": ["r²SCAN+rVV10 single point, 4 runs (4 atoms, 1,352 k-points, spin-polarised): 52 s to 2.2 min each on 16 vCPUs (AMD EPYC), summing to 5.0 min.", "r²SCAN+rVV10 single point, 2 runs (4 atoms, 169 k-points, spin-polarised, cell with vacuum): 83 s to 2.2 min each on 4 vCPUs (AMD EPYC).", "r²SCAN+rVV10 relaxation in a fixed cell, 3 runs (4 atoms, 169 k-points, spin-polarised, cell with vacuum): from 66 s to 73 s (both of those: 4 steps) on 16 vCPUs (AMD EPYC), summing to 3.5 min.", "r²SCAN+rVV10 single point with band energies (4 atoms, 169 k-points, bands at 111 k-points, spin-polarised, cell with vacuum): 77 s on 16 vCPUs (AMD EPYC).", "Together these used 2.8 vCPU-hours."]}}